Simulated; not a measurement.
{"step": "Ru(tmm)(CO)3* + O* → Ru(CO)3* + CH2C(CH2)CH2O*", "covered_by": "O*, 15 in the cell, or 8.9 a nm²", "abbreviations": {"tmm": "trimethylenemethane, C4H6"}, "face": "Ru(10-15)", "about": "Part of a network of reactions for the thermal atomic layer deposition of Ru on itself. The slab was cut from the crystal at rev-vdW-DF2's lattice (a = 2.711, c = 4.276 Å), and is 7.2 Å thick, with its lowest 50% of atoms held. It has narrow (0001) terraces, between steps of both close-packed sorts. In rev-vdW-DF2's tests of this slab with Cl, CO and an adatom, a finer k-mesh than the energies' moved an energy of adsorption by up to 0.01 eV (0.6%), a wider cell (where the site was the same) by 0.01 eV (0.6%), and more held layers by 0.13 eV (7.0%), where the percentages are of those energies' mean size.", "method": "Plane-wave PAW DFT in our DFT code. rev-vdW-DF2 made the structures and vibrations, from starts that learned potentials proposed, and r²SCAN+rVV10, optB88-vdW and RPBE are single points on those structures. optB88-vdW is close kin to rev-vdW-DF2, so their agreement shows little. RPBE has no dispersion, so it binds large fragments too weakly, to the slab and to each other. A star marks what is adsorbed. Energies are electronic, with no zero-point energy unless they say so. PET-MAD ran with D3 dispersion. The slab is Ru100, with its lowest 50 atoms held, in a cell of 1.69 nm² by 25 Å, with a dipole correction. Its k-mesh is 2×2 shifted for structures and 2×2 shifted for energies, which are extrapolated from a Gaussian smearing of 0.2 eV. Each energy had a search for lower electronic states. rev-vdW-DF2's also tested for a magnet, and the other methods have spin only where it found one. In a bond or a structure the slab's atoms are marked (s) and the layer's (l), and z is from the slab's highest atom under the layer alone. Atoms count as bonded within 1.22 times the sum of their covalent radii plus 0.1 Å, and hollows of different stacking aren't told apart. Wavenumbers are with the slab held still, so by the reduced mass the stretch of a bond to one of its atoms is too low, by up to about half where that atom is much the lighter. The layer is held still too, so the stretch of a heavy atom's bond to one of its light atoms can be several times too low. The layer's copies are spectators, and whatever the equation names is added to them. Every structure has that same count, which stay whole on the slab but are arranged anew, and its energy is taken against the layer alone, as its own search arranged it, which needn't be the lowest way. What is added can squeeze the spectators into the rest of a small cell, which can cost more than on a wide face at this coverage. Only a metal atom that is added, bare or in a complex, may bond to spectators, and not if one of its ligands is their like. Any other bond to one counts as another species, and so as another step. Whether such a layer would form, or last at a process's temperature, isn't tested here. Each reactant and product is at its lowest found, in a cell of its own with the whole layer. But Ru(tmm)(CO)3* was sought by landing the free molecule, so a lower form may lie behind a barrier. A path may pass through such a form, and the values still count from the given one.", "the_layer_alone_in_rev-vdW-DF2": {"copies_by_their_bonds": {"O to 3 Ru": 12, "O to 2 Ru": 3}}, "search": "The learned potential PET-MAD began 32 scans, tried tops in 144 further arrangements of the spectators, and refined the lowest. Another search began from a low pose of Ru(tmm)(CO)3* that DFT had relaxed. DFT tried only the lowest few paths, and a lower one may exist. Moves between sites, of the spectators too, are taken to be faster than the step.", "known_errors": ["Against 15 barriers of small molecules on Ru, Rh, Ir and NiAl, derived from measurements (three are those of functionals that match molecular beams, one of them RPBE), the mean absolute error was 0.41 eV (46% of the mean size) in rev-vdW-DF2, 0.50 (55%) in r²SCAN+rVV10, 0.35 (39%) in optB88-vdW and 0.16 (18%) in RPBE. On average rev-vdW-DF2 put the 7 from the gas 0.56 eV (77%) too low, the 5 splittings on the surface 0.29 eV (31%) too low and the 3 recombinations 0.28 eV (22%) too high. In rev-vdW-DF2, 29 differences between them of over 0.2 eV (0.87 on average) were 58% off, and 86% had the right sign. So rev-vdW-DF2 missed our pass mark (0.2 eV and 25%, with differences under 50% off and 85% right in sign). RPBE met it. Trends between faces are barely tested. No measured case had a halogen, a precursor or a large ligand, or was on Mo or a silicide.", "In all 26 whole reactions that were checked against tabulated enthalpies (of metal halides, carbonyls and RuO₄), all four methods put the way from the gaseous precursor to the film too far uphill, by a mean 1.6 to 1.9 eV a molecule (47% to 57% of the mean size). Their spread doesn't show this error, and how it's shared among the steps is unknown.", "That check is of clean faces. Among spectators only two values were checked, water's binding among O on Ru and CO's barrier to burning among O on Rh (with 0.44 of a layer, against the measured 0.5), and the mean absolute error was 0.18 eV (20% of the mean size) in rev-vdW-DF2, 0.33 (37%) in r²SCAN+rVV10, 0.18 (21%) in optB88-vdW and 0.27 (30%) in RPBE. These are too few for a pass.", "A lower arrangement may exist. A fragment that is no step's reactant has seldom had such a start.", "Of 161 random states and tops on covered faces, a search twice as long from another seed found one lower by over 0.1 eV for 29 (18%), by 1.12 eV at most, and only a higher one for 25. It found one for 1 of the 2 that had none.", "In 14 random cases with no spin in the narrower cells, VASP's r²SCAN+rVV10 gave the saddles' heights over their two ends within 0.008 eV of this program's on average (1.0% of their mean size), and 0.04 eV at worst."], "outcome": "The top is a saddle that was converged on DFT's forces, with a negative curvature along its mode. DFT relaxations from its two sides gave the structures before and after it. Those could stop at 0.05 eV/Å, so either may be a shelf and no true minimum. It's the highest point of a path of several stages, not all of which DFT followed.", "top_above_the_reactants_eV": {"covered": {"rev-vdW-DF2": 2.19, "r²SCAN+rVV10": 2.37, "optB88-vdW": 2.17, "RPBE": 2.17, "range": "0.20 eV, 9% of their mean size (0.20 eV without RPBE)"}, "clean": {"rev-vdW-DF2": 2.89, "r²SCAN+rVV10": 3.04, "optB88-vdW": 2.9, "RPBE": 3.2}}, "rates": {"about": "By transition-state theory, at kT/h over the highest in free energy of the top and the two sides, with no tunnelling, diffusion or count of equivalent paths. Where two fragments meet, a constant is per site, and is to be multiplied by both coverages. The adsorbate's atoms vibrate harmonically on a rigid slab, with imaginary modes and those under 50 cm⁻¹ raised to that, which understates the entropy of what is loosely bound. They leave out the layer's own vibrations and the entropy of its arrangements. The products apart have no energy here, so no rise to them is counted.", "°C": [200, 300, 400], "forward": {"rev-vdW-DF2_zero_point_change_to_the_top_eV": -0.08, "rev-vdW-DF2_prefactor_over_the_top_at_300_°C_per_s": "2.0e+13", "log10_rate_constant_per_s": {"rev-vdW-DF2": [-9.2, -5.2, -2.4], "r²SCAN+rVV10": [-11.1, -6.8, -3.7], "optB88-vdW": [-9.0, -5.0, -2.2], "RPBE": [-9.0, -5.1, -2.3], "range": [2.1, 1.8, 1.5], "range_without_RPBE": [2.1, 1.8, 1.5]}}}, "in_rev-vdW-DF2": {"apart": {"Ru(tmm)(CO)3*": "Ru to 5 Ru; C to 1 Ru (×4); C to 2 Ru; O to 1 Ru", "O*": "O to 3 Ru"}, "along_the_path": {"before": {"eV_against_the_top_on_the_structures_mesh": -0.52, "parting_Ru1–C6_Å": 2.22, "forming_C2–O18_Å": 2.79, "bonded": "Ru to 5 Ru; C to 1 Ru (×3); H to 1 Ru; C to 3 Ru; O to 1 Ru; O to 3 Ru"}, "top": {"eV_against_the_top_on_the_structures_mesh": 0.0, "parting_Ru1–C6_Å": 2.25, "forming_C2–O18_Å": 2.07, "bonded": "Ru to 5 Ru; C to 1 Ru (×3); H to 1 Ru; C to 3 Ru; O to 1 Ru; O to 2 Ru"}, "after": {"eV_against_the_top_on_the_structures_mesh": -1.32, "parting_Ru1–C6_Å": 2.21, "forming_C2–O18_Å": 1.42, "bonded": "Ru to 5 Ru; C to 1 Ru (×3); H to 1 Ru; C to 3 Ru; O to 1 Ru (×2)"}}, "at_the_top": {"bonds_to_the_slab_Å": {"Ru1–Ru(s)": [2.72, 2.76, 2.84, 2.85, 2.88], "C6–Ru(s)": [2.32], "H8–Ru(s)": [1.98], "C9–Ru(s)": [2.18], "C14–Ru(s)": [2.17, 2.22, 2.38], "O15–Ru(s)": [2.15], "C16–Ru(s)": [2.02], "O18–Ru(s)": [1.99, 2.17]}, "own_bonds_Å": {"C2–C5": 1.4, "Ru1–C6": 2.25, "C5–C6": 1.48, "C6–H8": 1.16, "C5–C9": 1.42, "Ru1–C12": 1.93, "C12–O13": 1.15, "Ru1–C14": 1.99, "C14–O15": 1.24, "Ru1–C16": 2.11, "C16–O17": 1.18, "Ru1–O18": 2.18}, "bader_charge_e": -0.97, "bader_charges_e": {"Ru1": 0.69, "C2": 0.06, "C5": -0.01, "C6": -0.26, "C9": -0.11, "C12": 1.0, "O13": -1.06, "C14": 0.46, "O15": -1.04, "C16": 0.79, "O17": -1.06, "O18": -0.84}, "work_function_eV": {"the_layer_alone": 5.91, "with_it": 5.83}, "wavenumbers_cm-1": "373i 59 65 75 103 110 133 142 159 183 215 233 238 265 295 316 344 356 365 394 399 416 426 437 450 465 488 503 571 583 658 739 764 881 943 970 980 1009 1029 1103 1320 1342 1429 1440 1464 1465 1825 2028 2385 2971 3007 3054 3089 3147", "to_the_nearest_spectators_Å": ["H3–O(l) 2.40", "C9–O(l) 2.44", "C16–O(l) 2.61"], "structure_Å": "Ru1 0.00 0.00 0.87; C2 -1.72 2.50 2.05; H3 -2.48 3.28 1.93; H4 -2.07 1.56 2.48; C5 -0.37 2.85 2.05; C6 0.69 1.82 2.00; H7 0.94 1.39 2.98; H8 1.71 2.29 1.74; C9 0.03 4.22 2.07; H10 -0.73 4.95 2.39; H11 1.04 4.45 2.43; C12 -0.82 -0.60 2.50; O13 -1.27 -1.03 3.47; C14 0.00 -1.93 0.38; O15 0.11 -3.00 1.00; C16 1.85 -0.58 1.70; O17 2.20 -0.90 2.78; O18 -1.61 1.36 0.33; Ru(s) -0.62 1.11 -1.58; Ru(s) 0.70 -1.33 -1.58; Ru(s) -1.89 -1.21 -0.88; Ru(s) 1.37 2.10 -0.19; Ru(s) 2.67 -0.27 -0.12; Ru(s) 0.12 4.49 -0.09; Ru(s) -0.62 -3.60 -0.94; Ru(s) -3.14 1.11 -0.92; O(l) -2.79 4.42 -0.16; O(l) 0.36 6.27 0.80; O(l) 4.29 -0.90 0.82"}}, "notes": ["Some of the clean face's values are from a cell of another width."], "doubts": ["Some of these results are doubtful; see the notes after them."], "notes_on_the_results": {"doubts": ["In rev-vdW-DF2 1 of 7 starts of Ru(tmm)(CO)3* didn't stay as they were. The lowest of those became Ru(tmm)(CO)2* + CO*, 0.33 eV above the given state, which may be short-lived.", "On PET-MAD 10 of 64 starts of Ru(tmm)(CO)3* on the clean face broke up, so it may split as it lands. Its state is only the lowest that stayed whole.", "Past the top the new bond has formed, but the products are still joined. DFT didn't follow the rest of the way, so the barrier may be too low.", "On the clean face, past the top the new bond has formed, but the products are still joined. DFT didn't follow the rest of the way, so the barrier may be too low."]}, "run_times": ["a search for a fragment's layers with the learned potential PET-MAD (140 atoms): 4,876 s on 16 vCPUs (AMD EPYC).", "anneals by molecular dynamics, and relaxations with a learned potential, and not DFT (115 atoms): 141 s on one shared H100.", "relaxations with a learned potential, and not DFT (115 atoms): 2 s on one shared H100.", "rev-vdW-DF2 relaxation of a slab in our DFT code, 5 runs (115 atoms): 202 to 586 s each on 16 vCPUs (AMD EPYC, Intel Xeon).", "rev-vdW-DF2 single point on a slab in our DFT code, with a search for lower electronic states, 4 runs (115 to 133 atoms): 98 to 1,432 s each on 16 vCPUs (AMD EPYC, Intel Xeon).", "a search for a fragment's poses with the learned potential PET-MAD (117 atoms): 899 s on 16 vCPUs (AMD EPYC).", "a search for a step's saddles with the learned potential PET-MAD, 3 runs (118 to 133 atoms): 3,176 to 5,295 s each on 16 vCPUs (AMD EPYC, Intel Xeon).", "a search for a fragment's poses among spectators with the learned potential PET-MAD (132 atoms): 1,452 s on 16 vCPUs (AMD EPYC).", "rev-vdW-DF2 search for a saddle and its ends in our DFT code, with the learned potential PET-MAD choosing the steps, 2 runs (133 atoms): 1,473 to 2,252 s each on 16 vCPUs (AMD EPYC, Intel Xeon).", "r²SCAN+rVV10 single point on a slab in our DFT code, with a search for lower electronic states, 2 runs (115 to 133 atoms): 477 to 740 s each on 16 vCPUs (AMD EPYC, Intel Xeon).", "optB88-vdW single point on a slab in our DFT code, with a search for lower electronic states, 2 runs (115 to 133 atoms): 102 to 188 s each on 16 vCPUs (AMD EPYC, Intel Xeon).", "RPBE single point on a slab in our DFT code, with a search for lower electronic states, 2 runs (115 to 133 atoms): 58 to 147 s each on 16 vCPUs (AMD EPYC, Intel Xeon).", "rev-vdW-DF2 force constants of an adsorbate by finite differences in our DFT code, 3 runs (133 atoms): 1,621 to 5,434 s each on 16 vCPUs (AMD EPYC, Intel Xeon)."]}